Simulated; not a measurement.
{"formula": "TaWMn4", "space_group": "P-3m1", "property": "magnetic moments under pressure", "method": {"name": "r²SCAN, from cells of slightly less and more volume with the shape and atoms relaxed, at 0 K", "program": "dft", "known_error": "In our tests of r²SCAN on three strongly magnetic metals, the net moment's fall with pressure was within 12% of the measured one in two of them, but three times too small in YFe₂, and in 29 crystals whose d ln m/d ln V was 1 or more, another meta-GGA found no magnetic order in half, and typically differed by a factor of two in the rest."}, "notes": ["r²SCAN can give V, Cr or Mn moments that are too large, or that the real metal lacks, and may then make it far too soft. In one test, on ten metals in which a third or more of the atoms were of those elements and had at least 1 μB, three bulk moduli were 24 to 43% below the measured ones, and the rest within 18%.", "The values leave out spin–orbit coupling.", "The remaining notes are on the crystal's structure and ground state.", "A non-collinear magnetic order, of which none was calculated, may be lower.", "r²SCAN can give a metal moments that are too large, or that the real one lacks, and can choose the wrong order."], "caution": "The crystal's structure or ground state is in some doubt; see the notes after the results.", "structure": {"cell": {"a": 4.923, "c": 7.877}, "sites": [["Ta", "2d", "1/3", "2/3", 0.0749], ["W", "2d", "1/3", "2/3", 0.4356], ["Mn", "1a", 0, 0, 0], ["Mn", "1b", 0, 0, 0.5], ["Mn", "6i", 0.1726, 0.8274, 0.7476]], "relaxed_in": "r²SCAN", "starting_structure": "a guess, made by putting other elements into another crystal's structure, and relaxing or resizing it with learned potentials"}, "values": {"log_moment_slope_with_log_volume": 2.33, "hydrostatic_bulk_modulus_GPa": 125}, "ground_state": {"method": "r²SCAN", "program": "dft", "energy_above_hull_meV_per_atom": 59, "magnetic_order": "antiferromagnetic"}, "notes_on_the_results": {"notes": ["With 2% less and more volume (steps of 0.02 in ln V), and the shape and atoms relaxed, in the same magnetic order, the pressure changes by +2.61 and −2.38 GPa, which is a bulk modulus of 125 GPa. Each 1% of volume changes a by 0.38% and c by 0.24%.", "The integral of the spin density's size, which is 1.99 μB per atom, changes by −4.79% when squeezed and by +4.51% when stretched, so d ln m/d ln V is 2.33.", "The remaining notes are on the crystal's structure and ground state.", "In its magnetic order, a distortion strains the crystal by up to 0.8% and shifts atoms by up to 0.06 Å, which is averaged out in the structure that is given."]}, "run_times": {"this_property": ["r²SCAN relaxation in a fixed cell, 7 runs (24 atoms, 280 k-points, spin-polarised): from 81 s (2 steps) to 2.8 min (7 steps) on 16 vCPUs (AMD EPYC), summing to 13 min."]}}